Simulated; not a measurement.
{"formula": "RhPSe", "space_group": "Pbca", "property": "orbital make-up of the electronic states", "method": {"name": "r²SCAN, with Löwdin's projections of the states", "program": "our DFT code", "known_error": "In our tests on 61 crystals, our DFT code and VASP agreed within 0.05 eV on a centre and 1 point on a share nine times in ten, but another choice of orbitals often changes a share by 10 to 60% of itself, and typically moves a centre by 0.1 eV, or by 0.3 for an early metal's d and 0.7 for a metal's p."}, "notes": ["Our DFT code projects the states on free atoms' orbitals, made orthogonal by Löwdin's method, and our own script averages over energy, so counts and shares are approximate.", "A shell's centre is the mean energy of the middle 80% of its filled states, over all its element's atoms, and its marks are the means around their 10% and 90% points. Its count includes its share of the bonds, so a formally empty shell has one too.", "Energies are from the valence-band top, and states are counted down to −12 eV, or −17 for P 3p and Se 4p. A shell may have gaps between its marks, so its centre is a mean and needn't be a level. Weight in a distant band can pull a mark far out, and the centre too.", "The shares of the highest filled and the lowest empty state are means over any states that are degenerate with them. Those within 0.3 eV can differ, since a flatter band nearby can outweigh that state.", "The rest of the states lies in shells that aren't named, such as most elements' outer s, or in no orbital, as between the atoms. Most metals' empty p shells aren't projected on, so their neighbours' counts and shares take in part of that weight.", "These states are calculated without spin–orbit coupling, which would split Se 4p."], "values": {"filled_shells": {"Rh 4d": {"electrons_per_atom": 8.2, "centre_eV": -2.91, "lower_mark_eV": -5.5, "upper_mark_eV": -1.3}, "P 3p": {"electrons_per_atom": 3.3, "centre_eV": -3.94, "lower_mark_eV": -7.5, "upper_mark_eV": -1.0}, "Se 4p": {"electrons_per_atom": 4.3, "centre_eV": -3.84, "lower_mark_eV": -7.0, "upper_mark_eV": -1.0}}, "shares_within_0.3_eV_of_the_valence_band_top_percent": {"Se 4p": 39, "P 3p": 29, "Rh 4d": 24, "the rest": 7}, "shares_within_0.3_eV_of_the_conduction_band_bottom_percent": {"Rh 4d": 48, "Se 4p": 16, "P 3p": 16, "the rest": 21}, "shares_of_the_highest_filled_state_percent": {"Se 4p": 44, "P 3p": 32, "Rh 4d": 17, "the rest": 7}, "shares_of_the_lowest_empty_state_percent": {"Rh 4d": 55, "Se 4p": 13, "P 3p": 8, "the rest": 25}}, "structure": {"cell": {"a": 5.832, "b": 5.898, "c": 11.746}, "sites": [["Rh", "8c", 0.0169, 0.1825, 0.1183], ["P", "8c", 0.1191, 0.6839, 0.5667], ["Se", "8c", 0.1152, 0.0812, 0.3255]], "relaxed_in": "r²SCAN", "starting_structure": "a guess, made by putting other elements into another crystal's structure, and relaxing or resizing it with learned potentials"}, "ground_state": {"method": "r²SCAN", "program": "our DFT code", "energy_above_hull_meV_per_atom": 5, "magnetic_order": "none"}, "notes_on_the_results": {"notes": ["The remaining notes are on the crystal's structure and ground state.", "The crystal lies 5 meV per atom above another structure of this formula, one from Alexandria in space group Pca2_1.", "At its size, the gap in r²SCAN is typically 20 to 40% too narrow, by our tests, and can be under half the real one."]}, "run_times": {"this_property": ["Our DFT code, r²SCAN single point with density of states (24 atoms, 75 k-points, 500-point k-mesh for the density of states): 36 s on 16 vCPUs (AMD EPYC)."]}}